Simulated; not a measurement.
{"formula": "TiSn7O16", "space_group": "Immm", "property": "point defect", "of": {"defect": "interstitial Ti"}, "method": {"name": "HSE06 supercell at one k-point, with the atoms held where r²SCAN left them after a search in PBEsol, and corrected for its size", "program": "VASP 6.6.1, with our DFT code for the band gap and the permittivities, and pydefect 0.10.1 for the correction", "known_error": "This sort of defect wasn't checked systematically, but donors' levels deeper than 0.1 eV were 0.3 eV from measured ones on average, and anion vacancies' 0.5 eV."}, "notes": ["Charges from +4 to +2 were calculated, in a supercell of 96 atoms whose images lie 9.5 Å apart. There, at one mean-value k-point, away from Γ, VASP relaxed seven defect structures with PBEsol, and then, with r²SCAN, the best at each charge that the defect held. A relaxation stops, often at its first step in the second functional, once it is predicted to gain under 4 meV more in the first or 8 meV in the second, and that gain is counted. One that runs out of steps may have up to 50 meV left. The size correction (after Kumagai and Oba) uses a static permittivity of 13.3 to 18.1 by axis.", "VASP then ran HSE06 on three of the defect's structures and on the perfect cell, with the atoms held. Those are the states that were stable in r²SCAN or might become so, and the hybrid hasn't tested any other charge. The valence-band top is the perfect cell's highest level, moved by r²SCAN's step from its k-point to the true top, and the gap of 3.4 eV is HSE06's by our DFT code. These values leave out spin–orbit coupling, which hardly changes the ground state's gap.", "Each charge's spin was chosen in PBEsol, at a k-point that splits degenerate levels, so a higher one may be the true one. Only its likeliest places were calculated, so a lower one may have been missed. Only the nearest neighbours are listed, so longer bonds may be left out.", "The remaining notes are on the crystal's structure and ground state.", "The gap in r²SCAN is typically 20 to 30% too narrow, by our tests."], "structure": {"cell": {"a": 6.7, "b": 6.708, "c": 12.692}, "sites": [["Ti", "2a", 0, 0, 0], ["Sn", "2c", 0.5, 0.5, 0], ["Sn", "4i", 0, 0, 0.2474], ["Sn", "4j", 0.5, 0, 0.1236], ["Sn", "4j", 0.5, 0, 0.3757], ["O", "4e", 0.2988, 0, 0], ["O", "4f", 0.1955, 0.5, 0], ["O", "8l", 0, 0.1904, 0.1189], ["O", "8l", 0, 0.1944, 0.374], ["O", "8m", 0.3058, 0, 0.2499]], "relaxed_in": "r²SCAN", "starting_structure": "an ordered model of a disordered alloy, made by putting other elements into a structure from the Materials Project or the Crystallography Open Database and relaxing it with the learned potential PET-OMat"}, "values": {"host_band_gap_eV": 3.39, "stable_charges": [4, 3, 2, 1, 0], "further_charges_may_be_stable": true, "transition_levels": [{"charges": "+4/+3", "above_valence_band_eV": 1.9, "below_conduction_band_eV": 1.49}, {"charges": "+3/+2", "above_valence_band_eV": 2.85, "below_conduction_band_eV": 0.54}, {"charges": "+2/+1", "above_valence_band_eV": 3.33, "below_conduction_band_eV": 0.06, "kind": "shallow donor"}, {"charges": "+1/0", "above_valence_band_eV": 3.37, "below_conduction_band_eV": 0.02, "kind": "shallow donor"}]}, "ground_state": {"method": "r²SCAN", "program": "our DFT code", "energy_above_hull_meV_per_atom": 15, "magnetic_order": "none"}, "notes_on_the_results": {"notes": ["As the Fermi level rises through the gap, the defect's charge goes from +4 to +3, then +2, then +1, then 0. (+4/+3) lies 1.90 eV above the valence-band top and 1.49 eV below the conduction-band bottom. (+3/+2) lies 2.85 eV above the valence-band top and 0.54 eV below the conduction-band bottom. (+2/+1) is shallow: no supercell had that charge, and a hydrogen-like model with a calculated band mass of 0.28 free-electron masses binds it by roughly 0.063 eV. (+1/0) is shallow: no supercell had that charge, and a hydrogen-like model with a calculated band mass of 0.28 free-electron masses binds it by roughly 0.016 eV. No negative state was found to be stable in the gap.", "Counting from the valence-band top, the study from r²SCAN's energies, in the same gap, has (+4/+3) at 1.98 eV; (+3/+2) at 2.94 eV; (+2/+1) shallow, about 0.063 eV from the conduction-band bottom by a hydrogen-like model; (+1/0) shallow, about 0.016 eV from the conduction-band bottom by a hydrogen-like model.", "At a charge of +4, it has 6 O at 1.86 to 2.11 Å. At a charge of +3, with one unpaired electron and 94% of the atoms' spin on two Ti, it has 6 O at 1.89 to 2.16 Å. At a charge of +2, it has 6 O at 1.90 to 2.22 Å.", "Where Ti has a partly filled d or f shell, its levels are less sure, since its structures and spins are r²SCAN's, and a hybrid too can misplace such a shell. No run was made at a charge of +1 and 0, so a deeper state there isn't ruled out. No run was made at a negative charge, since the search stops where PBEsol shows no level of the defect's own for more electrons, so such a state isn't ruled out. No search was made for a distortion that traps its electron on the host's atoms, and one so light is taken to stay free.", "A shallow level's depth isn't the hybrid's own, since the model takes its mass and permittivity from the study in r²SCAN. In the study in r²SCAN, one electron traps itself in the perfect crystal by 0.21 eV, which is more than a shallow level here binds it. So it may trap itself beside the defect too, and that level be deeper. In such a compound of Ti, HSE06's gap may be too wide as well as too narrow, and the levels' depths err with it."]}, "run_times": {"this_property": ["Our DFT code, r²SCAN single point (24 atoms, 32 k-points): 19 s on 4 vCPUs (Intel Xeon).", "Our DFT code, HSE06 single point (24 atoms, 32 k-points): 62 s on 16 vCPUs (AMD EPYC).", "Our DFT code, r²SCAN single point with band energies (24 atoms, 75 k-points, bands at 4 k-points): 23 s on 4 vCPUs (Intel Xeon).", "Our DFT code, r²SCAN DFPT Γ-point phonons, permittivity and Born charges with their ground state (24 atoms, 72 k-points, further k-points of its own for the field's response): 95 s on 16 vCPUs (AMD EPYC).", "pydefect, finite-size charge corrections, 13 runs: 2 to 3 s each on 4 vCPUs (AMD EPYC), summing to 36 s.", "Its runs, timed or not, include those on the perfect crystal, and the semilocal search for the defect's structures."]}}